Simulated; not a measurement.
{"property": "hyperfine couplings of a paramagnetic defect, as ESR and ENDOR would see them", "host": "monoclinic HfO₂", "formula": "HfO2", "defect": "F on a site of O next to Mg on a site of Hf", "symbol": "F_O–Mg_Hf", "charge": 0, "spin_S": "1/2", "lies_on": "site 2 of O's 2 kinds (3 Hf at a mean 2.08 Å in the crystal)", "method": "Every coupling is calculated by DFT, and not measured, in the plane-wave PAW program VASP 6.6.1 (a patched build), with the tensors as in Szász, Hornos, Marsman and Gali (Phys. Rev. B 88, 075202). Each is under its method's name: the screened hybrid HSE06; DD-PBE0, an unscreened hybrid with a share of 1/ε∞ = 0.22 of exact exchange (with ε∞ from r²SCAN in our DFT code); the meta-GGA r²SCAN; or the GGA PBEsol. With less exact exchange a trapped carrier tends to spread further. The cell has 144 sites, on r²SCAN's lattice from our DFT code, with the Γ point alone, a cutoff of 405 eV and the PAW files F, Hf_sv, Mg_pv and O. The starting structure and the spin came from an earlier search over sites, shapes and spins, in r²SCAN and HSE06 in our DFT code. HSE06 relaxed it at that spin, aiming at forces under 0.05 eV/Å. Each method was then made self-consistent at that one structure and spin, from HSE06's orbitals. The contact term includes VASP's perturbative term for the core's polarisation at F and O, which VASP finds with a GGA's potential in every method. It leaves out the frozen core's polarisation at Hf and Mg. No quadrupole coupling is given for Hf, as the field gradient there depends too much on the PAW file or on spin–orbit coupling. The calculation is scalar-relativistic, with no spin–orbit coupling, and so has no g shift and no orbital term. It has no vibrations either. Nuclear spins, moments and abundances are from EasySpin's table, after Stone (IAEA INDC(NDS)-0658 and 0650).", "lab_check": "For nuclei other than transition-metal guests' own, the method passed its check against 73 measured couplings of 45 centres: HSE06's median error in a coupling's size was 7%, with 65 within 30%. DD-PBE0's was 7%, r²SCAN's 10% and PBEsol's 19%. HSE06's median error in 16 measured quadrupole couplings' sizes was 8%, and 58 of 71 centres had the point group of their source's model. Signs weren't checked, and many of the measured values were read from abstracts or from others' tables. Another 8 measured centres have no finished calculation.", "known_error": "In tests in HSE06 on a few centres, the largest coupling of the atom with the most spin changed by up to 7% in a cell twice as large (5 centres, in SiC, AlN, Si₃N₄ and HfO₂), by up to 3% with a higher cutoff and finer grids (9 centres), and by under 1% when relaxed further (10). In the first two of those tests, weaker couplings changed by up to 11% and 6%. All of those were at the Γ point. For five more centres in smaller cells of InGaZnO₄, In₂O₃ and ZnO, three of them at a mean-value point, the higher cutoff and finer grids changed none by over 4%. In narrower gaps the spin reaches further, and the errors are larger: for Se⁺ in Si, in PBEsol, 512 sites on a mesh changed the nearest Si's coupling by about 20%, and a weaker one by over a factor of two. Each PAW file was tested on a few small radicals or free ions, against all-electron X2C in PySCF in the same functional, with the coupling's operator by our own code. Each isotope below has VASP's error in a for the worst test with s-like spin, and for the worst with pure p or d spin, whose a comes from polarisation alone, where there was such a test. Those errors are percentages of the all-electron HSE06 value, and a positive one lies on the side away from zero. With p or d spin, much of r²SCAN's and PBEsol's difference from HSE06 in a is this error in the core's treatment, so b and the atoms' spins compare the functionals more fairly. The field gradients weren't tested in that way. Quadrupole couplings of B, Zn, Ga, Ge and In may be somewhat off. Searching 61 defects again, with three times the random moves, found a lower state at 7 of their 183 stable charges (4%).", "definitions": "Couplings are for H = S·A·I, with the state's whole spin S, and include the sign of the isotope's magnetic moment. The isotropic part a is the contact term. The axial part b is half of the dipolar principal value of largest size, so an axial tensor has a + 2b along its axis and a − b across it. At g = 2, 28.0 MHz splits a line by 1 mT. Vzz is the electric field gradient's principal value of largest size, and η is |Vxx − Vyy|/|Vzz|. In the methods other than HSE06, b and Vzz are from the principal values whose axes lie nearest to HSE06's. An atom's spin is the net spin, in electrons, of all the space that is nearer to it than to any other atom, so a vacancy's is shared among its neighbours. The parts by angular momentum are those within its PAW sphere, which misses much of a diffuse orbital and can take in some of a neighbour's. Places are in Å from the defect's middle. They and the axes are in the Cartesian frame of the primitive cell below. A small v is a vacancy.", "notes": ["In the search this charge was never the lowest, at any Fermi level in the gap, so it would be seen only out of equilibrium, as after light or irradiation."], "structure_in_HSE06": {"in_words": "One Mg lies on a 7-fold site of Hf, with 1 F at 2.07 Å and 6 O at 2.13 to 2.40 Å. One F lies on a 3-fold site of O, with 1 Mg at 2.07 Å, 2 Hf at 2.14 to 2.23 Å and 6 O at 2.47 to 2.76 Å. Those two atoms are 2.07 Å apart.", "atoms_as_element_x_y_z_spin": ["Mg -0.90 0.51 -0.09 0.00", "F 0.90 -0.51 0.09 0.00", "O -1.47 -0.88 -1.60 0.00", "O 0.01 1.30 1.67 0.03", "Hf 2.17 -2.06 -0.65 0.00", "O -1.91 -0.99 1.06 0.00", "O -2.40 1.73 0.84 0.00", "O 0.46 1.98 -0.93 0.86", "Hf 1.67 0.24 2.05 0.00", "O -1.95 1.73 -1.87 0.00", "O 3.15 -0.94 1.00 0.00", "O 1.37 -1.31 -2.46 0.00", "O 0.40 -3.04 -0.86 0.00", "O 0.51 -1.31 2.70 0.00"]}, "spin_on_all_atoms_by_element": {"HSE06": {"F": 0.0, "Hf": -0.03, "Mg": 0.0, "O": 1.03}, "DD-PBE0": {"F": 0.0, "Hf": -0.03, "Mg": 0.0, "O": 1.03}, "r²SCAN": {"F": 0.0, "Hf": -0.03, "Mg": 0.0, "O": 1.03}, "PBEsol": {"F": 0.0, "Hf": -0.03, "Mg": 0.0, "O": 1.03}}, "isotopes": {"¹⁹F": {"I": "1/2", "γ/2π_MHz/T": 40.078, "natural_abundance_percent": 100.0, "tests_on_radicals": {"with s-like spin": {"all_electron_a_in_HSE06_MHz": 999, "VASP's_error_percent": {"HSE06": -1, "r²SCAN": 7, "PBEsol": 0}}, "with pure p spin": {"all_electron_a_in_HSE06_MHz": 153, "VASP's_error_percent": {"HSE06": 32, "r²SCAN": 205, "PBEsol": 59}}, "VASP's_error_in_b_in_HSE06_percent": 1}}, "²⁵Mg": {"I": "5/2", "γ/2π_MHz/T": -2.608, "Q_barn": 0.199, "natural_abundance_percent": 10.0, "tests_on_radicals": {"with s-like spin": {"all_electron_a_in_HSE06_MHz": -177, "VASP's_error_percent": {"HSE06": 0, "r²SCAN": -6, "PBEsol": 0}}, "VASP's_error_in_b_in_HSE06_percent": 1}}, "¹⁷O": {"I": "5/2", "γ/2π_MHz/T": -5.774, "Q_barn": -0.0256, "natural_abundance_percent": 0.038, "tests_on_radicals": {"with s-like spin": {"all_electron_a_in_HSE06_MHz": -275, "VASP's_error_percent": {"HSE06": 3, "r²SCAN": 15, "PBEsol": 6}}, "with pure p spin": {"all_electron_a_in_HSE06_MHz": -58.8, "VASP's_error_percent": {"HSE06": 5, "r²SCAN": 69, "PBEsol": 19}}, "VASP's_error_in_b_in_HSE06_percent": 2}}, "¹⁷⁷Hf": {"I": "7/2", "γ/2π_MHz/T": 1.728, "Q_barn": 3.37, "natural_abundance_percent": 18.6, "tests_on_radicals": {"with pure d spin": "none", "with s-like spin": {"all_electron_a_in_HSE06_MHz": 511, "VASP's_error_percent": {"HSE06": 10, "r²SCAN": 10, "PBEsol": 12}}, "VASP's_error_in_b_in_HSE06_percent": -7}}}, "about_the_shells": "No symmetry was imposed on the runs. The approximate point group has those of the crystal's operations that keep the nearby atoms within 0.07 Å (0.2 Å in a flexible network, if its bonds match), and the main spins and their couplings within 15%, in HSE06 or on a mesh if one was run. Spins and tensors are averaged over it, since the supercell and its k-point often have less symmetry than the defect. Where they split like nuclei by more than that, the group found is too low. A shell is the nuclei of one element that lie about as far from the defect's middle and whose principal values match within about 5% of the largest, by symmetry or by chance. Its values are their mean, and its place, neighbours and axis are those of one of them. Only the defect's own atoms, those with the most spin and the most strongly coupled are given, and none that lies nearly as close to the defect's image in the next cell. The values are for one frozen structure, whose spin can be gathered on fewer atoms than ESR finds. A real centre that hops or tunnels between like distortions shows their average, and one on another of the host's sites may differ.", "approximate_point_group": "C1", "shells": [{"nucleus": "¹⁹F", "count": 1, "role": "the defect's own", "place_Å": "0.90 -0.51 0.09", "from_the_nearest_atom_with_the_most_spin_Å": 2.72, "neighbours": "1 Mg at 2.07 Å and 2 Hf at 2.14 to 2.23 Å", "spin_on_each_atom": {"HSE06": 0.002, "DD-PBE0": 0.002, "r²SCAN": 0.002, "PBEsol": 0.002}, "spin_in_its_sphere_in_HSE06": {"p": 0.002}, "isotropic_a_MHz": {"HSE06": 4.52, "DD-PBE0": 4.54, "r²SCAN": 3.23, "PBEsol": 1.75}, "core's_part_of_a_in_HSE06_MHz": -2.55, "axial_b_MHz": {"HSE06": 6.68, "DD-PBE0": 6.79, "r²SCAN": 6.84, "PBEsol": 6.88}, "principal_values_in_HSE06_MHz": [17.9, -2.38, -1.94], "axis_of_b_in_HSE06": "-0.02 0.88 -0.47"}, {"nucleus": "²⁵Mg", "count": 1, "role": "the defect's own", "place_Å": "-0.90 0.51 -0.09", "from_the_nearest_atom_with_the_most_spin_Å": 2.17, "neighbours": "1 F at 2.07 Å and 6 O at 2.13 to 2.40 Å", "spin_on_each_atom": {"HSE06": -0.003, "DD-PBE0": -0.003, "r²SCAN": -0.003, "PBEsol": -0.002}, "spin_in_its_sphere_in_HSE06": {"s": -0.001, "p": -0.001}, "isotropic_a_MHz": {"HSE06": 2.11, "DD-PBE0": 2.1, "r²SCAN": 2.1, "PBEsol": 1.99}, "axial_b_MHz": {"HSE06": -0.27, "DD-PBE0": -0.26, "r²SCAN": -0.21, "PBEsol": -0.18}, "principal_values_in_HSE06_MHz": [2.38, 2.38, 1.58], "axis_of_b_in_HSE06": "0.58 0.73 -0.35", "quadrupole_coupling_eQVzz/h_MHz": {"HSE06": -4.89, "DD-PBE0": -4.82, "r²SCAN": -4.66, "PBEsol": -3.98}, "η_in_HSE06": 0.71}, {"nucleus": "¹⁷O", "count": 1, "role": "the one with the most spin in HSE06", "place_Å": "0.46 1.98 -0.93", "neighbours": "1 Mg at 2.17 Å and 2 Hf at 2.17 to 2.23 Å", "spin_on_each_atom": {"HSE06": 0.862, "DD-PBE0": 0.847, "r²SCAN": 0.77, "PBEsol": 0.599}, "spin_in_its_sphere_in_HSE06": {"s": 0.012, "p": 0.681}, "isotropic_a_MHz": {"HSE06": -44.2, "DD-PBE0": -42.1, "r²SCAN": -89.3, "PBEsol": -21.1}, "core's_part_of_a_in_HSE06_MHz": 107, "axial_b_MHz": {"HSE06": -127, "DD-PBE0": -125, "r²SCAN": -115, "PBEsol": -87.2}, "principal_values_in_HSE06_MHz": [-297, 82.6, 82.0], "axis_of_b_in_HSE06": "-0.51 0.56 0.66", "quadrupole_coupling_eQVzz/h_MHz": {"HSE06": -15.0, "DD-PBE0": -14.8, "r²SCAN": -13.3, "PBEsol": -9.65}, "η_in_HSE06": 0.08}, {"nucleus": "¹⁷O", "count": 1, "place_Å": "0.83 1.27 -3.45", "from_the_nearest_atom_with_the_most_spin_Å": 2.64, "neighbours": "3 Hf at 2.04 to 2.18 Å", "spin_on_each_atom": {"HSE06": 0.061, "DD-PBE0": 0.065, "r²SCAN": 0.08, "PBEsol": 0.095}, "spin_in_its_sphere_in_HSE06": {"s": 0.002, "p": 0.055}, "isotropic_a_MHz": {"HSE06": -13.9, "DD-PBE0": -13.4, "r²SCAN": -17.6, "PBEsol": -9.38}, "core's_part_of_a_in_HSE06_MHz": 8.99, "axial_b_MHz": {"HSE06": -10.8, "DD-PBE0": -11.4, "r²SCAN": -13.6, "PBEsol": -15.0}, "principal_values_in_HSE06_MHz": [-35.5, -3.34, -2.91], "axis_of_b_in_HSE06": "-0.15 -0.06 0.99", "quadrupole_coupling_eQVzz/h_MHz": {"HSE06": 1.48, "DD-PBE0": 1.47, "r²SCAN": 1.43, "PBEsol": 1.37}, "η_in_HSE06": 0.99}, {"nucleus": "¹⁷⁷Hf", "count": 1, "place_Å": "2.19 3.24 -0.61", "from_the_nearest_atom_with_the_most_spin_Å": 2.17, "neighbours": "7 O at 2.03 to 2.22 Å", "spin_on_each_atom": {"HSE06": -0.011, "DD-PBE0": -0.011, "r²SCAN": -0.013, "PBEsol": -0.011}, "spin_in_its_sphere_in_HSE06": {"s": -0.001, "p": -0.001, "d": -0.012}, "isotropic_a_MHz": {"HSE06": -19.1, "DD-PBE0": -18.7, "r²SCAN": -19.1, "PBEsol": -15.2}, "axial_b_MHz": {"HSE06": -0.83, "DD-PBE0": -0.8, "r²SCAN": -0.74, "PBEsol": -0.49}, "principal_values_in_HSE06_MHz": [-20.7, -18.6, -17.9], "axis_of_b_in_HSE06": "0.79 0.62 0.04"}, {"nucleus": "¹⁷O", "count": 1, "place_Å": "0.01 1.30 1.67", "from_the_nearest_atom_with_the_most_spin_Å": 2.72, "neighbours": "2 Hf at 2.00 to 2.01 Å and 1 Mg at 2.13 Å", "spin_on_each_atom": {"HSE06": 0.035, "DD-PBE0": 0.038, "r²SCAN": 0.061, "PBEsol": 0.088}, "spin_in_its_sphere_in_HSE06": {"s": 0.001, "p": 0.031}, "isotropic_a_MHz": {"HSE06": -5.99, "DD-PBE0": -5.84, "r²SCAN": -10.3, "PBEsol": -5.72}, "core's_part_of_a_in_HSE06_MHz": 5.08, "axial_b_MHz": {"HSE06": -6.3, "DD-PBE0": -6.87, "r²SCAN": -10.3, "PBEsol": -13.7}, "principal_values_in_HSE06_MHz": [-18.6, 0.4, 0.23], "axis_of_b_in_HSE06": "-0.18 -0.48 0.86", "quadrupole_coupling_eQVzz/h_MHz": {"HSE06": 1.1, "DD-PBE0": 1.13, "r²SCAN": 1.36, "PBEsol": 1.49}, "η_in_HSE06": 0.41}, {"nucleus": "¹⁷⁷Hf", "count": 1, "place_Å": "-0.40 2.78 -2.81", "from_the_nearest_atom_with_the_most_spin_Å": 2.23, "neighbours": "7 O at 2.04 to 2.23 Å", "spin_on_each_atom": {"HSE06": -0.012, "DD-PBE0": -0.012, "r²SCAN": -0.012, "PBEsol": -0.01}, "spin_in_its_sphere_in_HSE06": {"p": -0.001, "d": -0.012}, "isotropic_a_MHz": {"HSE06": -16.7, "DD-PBE0": -16.4, "r²SCAN": -16.8, "PBEsol": -14.0}, "axial_b_MHz": {"HSE06": -0.61, "DD-PBE0": -0.59, "r²SCAN": -0.48, "PBEsol": -0.25}, "principal_values_in_HSE06_MHz": [-17.9, -16.4, -15.7], "axis_of_b_in_HSE06": "0.35 -0.48 0.81"}, {"nucleus": "¹⁷O", "count": 1, "place_Å": "0.91 4.62 0.13", "from_the_nearest_atom_with_the_most_spin_Å": 2.88, "neighbours": "3 Hf at 2.03 to 2.16 Å", "spin_on_each_atom": {"HSE06": 0.029, "DD-PBE0": 0.03, "r²SCAN": 0.039, "PBEsol": 0.051}, "spin_in_its_sphere_in_HSE06": {"s": 0.001, "p": 0.026}, "isotropic_a_MHz": {"HSE06": -4.8, "DD-PBE0": -4.6, "r²SCAN": -6.7, "PBEsol": -2.97}, "core's_part_of_a_in_HSE06_MHz": 4.33, "axial_b_MHz": {"HSE06": -5.28, "DD-PBE0": -5.57, "r²SCAN": -6.9, "PBEsol": -8.22}, "principal_values_in_HSE06_MHz": [-15.4, 0.65, 0.31], "axis_of_b_in_HSE06": "0.44 0.90 0.00", "quadrupole_coupling_eQVzz/h_MHz": {"HSE06": -0.99, "DD-PBE0": -0.99, "r²SCAN": -1.03, "PBEsol": -1.0}, "η_in_HSE06": 0.6}], "agreement_between_methods": {"about": "Each is against HSE06. The overlap is 1 − Σ|s − s′|/Σ(|s| + |s′|) over all atoms, and is 1 where their spins are the same. The counts and the mean are over the shells above that have a principal value of 5 MHz or more in HSE06, and the mean is of the changes' sizes, in the principal value whose axis lies nearest to that of HSE06's largest. DD-PBE0 has nearly HSE06's share of exact exchange in this host, so their agreement is little test.", "DD-PBE0": {"overlap_of_the_atoms'_spins": 0.99, "shells_with_the_same_sign_of_a": "7 of 7", "same_strongest_shell": true, "mean_change_in_the_largest_principal_value_percent": 2}, "r²SCAN": {"overlap_of_the_atoms'_spins": 0.91, "shells_with_the_same_sign_of_a": "7 of 7", "same_strongest_shell": true, "mean_change_in_the_largest_principal_value_percent": 20}, "PBEsol": {"overlap_of_the_atoms'_spins": 0.74, "shells_with_the_same_sign_of_a": "7 of 7", "same_strongest_shell": true, "mean_change_in_the_largest_principal_value_percent": 29}}, "host_crystal": {"space_group": "P2_1/c", "primitive_cell_Å": ["5.1136 0.0000 -0.0068", "0.0000 5.1816 0.0000", "-0.8647 0.0000 5.2237"], "supercell_matrix": [[-1, 2, -1], [1, 2, 1], [2, -1, -1]], "nearest_image_Å": 12.4}, "run_times": ["a rough start in PBEsol or PBEsol+U, an HSE06 relaxation, and the couplings in HSE06 and then in the three other methods, in VASP (144 atoms): 3,509 s on 16 vCPUs (Intel Xeon)."]}